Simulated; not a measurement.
{"formula": "CdGa4As4Se", "space_group": "R3m", "property": "electronic permittivity and Born charges", "method": {"name": "HSE06 perturbation theory, with the ions held, on the structure from r²SCAN", "program": "dft", "known_error": "In our tests of HSE06 on 19 crystals without moments, the electronic permittivity was typically 2% from the measured one, and at worst 35% too low."}, "notes": ["Those differ slightly, which adds to the error of any difference between the runs, and can by itself fail a check.", "The structure's stability wasn't tested in HSE06."], "caution": "Some of these results are doubtful; see the notes after them.", "structure": {"cell": {"a": 4.042, "c": 50.452}, "sites": [["Cd", "3a", 0, 0, 0], ["Ga", "3a", 0, 0, 0.1964], ["Ga", "3a", 0, 0, 0.4004], ["Ga", "3a", 0, 0, 0.5941], ["Ga", "3a", 0, 0, 0.7984], ["As", "3a", 0, 0, 0.0513], ["As", "3a", 0, 0, 0.2453], ["As", "3a", 0, 0, 0.4493], ["As", "3a", 0, 0, 0.8473], ["Se", "3a", 0, 0, 0.6422]], "relaxed_in": "r²SCAN", "starting_structure": "a calculated one from the Materials Project"}, "values": {"electronic_permittivity": null, "refractive_index": null, "principal_refractive_indices": null, "birefringence": null, "reflectance_below_the_gap": null, "electronic_polarisability_Å3_per_formula_unit": null, "electronic_permittivity_tensor": null, "born_charges_e": null}, "ground_state": {"method": "r²SCAN", "program": "dft", "energy_above_hull_meV_per_atom": 24, "magnetic_order": "none"}, "notes_on_the_results": {"notes": ["The numbers that follow are only as calculated, and are too unsure to count as results. The response to a field didn't converge with the k-points of our usual mesh, and no finer one was run.", "Electronic permittivity ε∞, with the ions held: 9.72 in the plane of a and b and 9.39 along c, with a mean of 9.61. Well below the gap and above the vibrations, the mean gives a refractive index of 3.100, and the birefringence is 0.054, with the lower index for a field along c.", "Born charges in e, as means over directions, with their range over an element's sites: Cd +2.19, Ga +2.14 to +2.51, As −2.17 to −2.11, Se −2.58.", "Where the gap without exact exchange is narrow or closed, as it is here, HSE06's electronic permittivity can be far off.", "The remaining notes are on the crystal's structure and ground state.", "At its size, the gap in r²SCAN is typically 20 to 40% too narrow, by our tests, and can be under half the real one."]}, "run_times": {"this_property": ["HSE06 single point (10 atoms, 49 k-points): 26 s on 16 vCPUs (AMD EPYC).", "HSE06 DFPT permittivity and Born charges with their ground state (10 atoms, 49 k-points): 15 min on 32 vCPUs (AMD EPYC).", "r²SCAN DFPT permittivity and Born charges with their ground state (10 atoms, 49 k-points): 72 s on 16 vCPUs (AMD EPYC).", "r²SCAN DFPT permittivity and Born charges with their ground state (10 atoms, 196 k-points, further k-points of its own for the field's response): 8.5 min on 4 vCPUs (Intel Xeon 6975P-C).", "Together these used 9.2 vCPU-hours."]}}